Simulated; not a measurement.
{"formula": "NbIrIn", "space_group": "P-62m", "property": "Bader charges", "method": {"name": "r²SCAN, with Bader's analysis of the density", "program": "our DFT code", "known_error": "In our tests on over 100 crystals, our DFT code's and VASP's mean charges of an element differed by 0.01 e in the median, and by about 0.3 e at most, in perchlorates, where our DFT code's match a calculation with all the electrons."}, "notes": ["Sites are numbered by element in the order of the structure's list, and are given only where an element's atoms differ by 0.05 e or more.", "A Bader charge is not an oxidation state: in a salt it's usually smaller, and in an alloy it also counts how the atoms share the space.", "Our own script averages the atoms' charges, and gives any maximum of the density on a bond between two like atoms of a non-metal or metalloid to those atoms.", "Electrons between the atoms, as in an electride, count as an atom's unless the density has a maximum there.", "The values leave out spin–orbit coupling."], "values": {"mean_charges_e": {"Nb": 1.12, "Ir": -1.38, "In": 0.25}, "charges_of_unlike_sites_e": {"Ir1": -1.3, "Ir2": -1.41}, "mean_basin_volumes_Å3": {"Nb": 14.5, "Ir": 21.0, "In": 16.2}}, "structure": {"cell": {"a": 7.747, "c": 2.981}, "sites": [["Nb", "3f", 0.3704, 0, 0], ["Ir", "1a", 0, 0, 0], ["Ir", "2d", "1/3", "2/3", 0.5], ["In", "3g", 0.7054, 0, 0.5]], "relaxed_in": "r²SCAN", "starting_structure": "a calculated one from the Open Quantum Materials Database"}, "ground_state": {"method": "r²SCAN", "program": "our DFT code", "energy_above_hull_meV_per_atom": 61, "magnetic_order": "none"}, "run_times": {"this_property": ["Our DFT code, r²SCAN single point with Bader charges (9 atoms, 833 k-points): 1.8 min on 4 vCPUs (Intel Xeon)."]}}